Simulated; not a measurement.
{"formula": "GaAs", "space_group": "F-43m", "property": "the optical frequencies, with the atoms that move in each", "method": {"name": "lattice dynamics at Γ, starting from the crystal as relaxed in HSE06", "program": "our DFT code", "run_in": "HSE06", "as_run": ["Our DFT code calculated the vibrations at Γ by perturbation theory in HSE06, for the relaxed crystal."], "in_general": "The harmonic frequencies at the zone centre of the primitive cell are calculated in the ground state's own method and magnetic order, for a metal or an insulator. They leave out the longitudinal shift, anharmonicity and the rest of the zone, so they can't show that a crystal is stable. Against 15 or more crystals' measurements, r²SCAN's and HSE06's highest frequency was typically 2 or 3% off, more if soft. Our DFT code gives the force constants, or VASP the forces on displaced atoms, from which our own scripts take them. The scripts impose the crystal's symmetry and the acoustic sum rule, and find the modes."}, "notes": ["Our DFT code calculated the vibrations at Γ by perturbation theory in HSE06, for the relaxed crystal."], "structure": {"cell": {"a": 5.681}, "sites": [["Ga", "4a", 0, 0, 0], ["As", "4c", 0.25, 0.25, 0.25]], "relaxed_in": "HSE06", "starting_structure": "a measured one from the Crystallography Open Database"}, "values": {"lowest_optical_vibration_at_Γ_in_cm⁻¹": 268, "highest_vibration_at_Γ_without_the_longitudinal_shift_in_cm⁻¹": 268}, "notes_on_the_results": {"notes": ["Optical vibrations at Γ in cm⁻¹: 268 (×3). Its kinetic energy is 52% Ga and 48% As. In a polar crystal these are the transverse frequencies.", "Each element's frequency in cm⁻¹, if one of its atoms moved in every primitive cell, all in step, with the other atoms held, as a root mean square over sites and directions: Ga 193 and As 186. The root mean square of all the frequencies at Γ, with the three acoustic ones as zero, is 190 cm⁻¹."]}, "run_times": {"this_calculation": ["Our DFT code, HSE06 DFPT Γ-point phonons with their ground state (2 atoms, 8×8×8 k-mesh): 57 s on 16 vCPUs (Intel Xeon)."]}}